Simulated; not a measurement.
{"formula": "C8F8", "space_group": "I4_1/a", "property": "relaxed structure and formation energy", "method": {"name": "r²SCAN+rVV10", "program": "dft", "known_error": "On crystals of molecules or chains in our tests, it missed measured formation enthalpies by 0.07 eV per atom and volumes by 3% on average; but in 131 F-rich crystals, r²SCAN+rVV10, mostly without a U, made every volume smaller than the measured one, by 6% on average. Its competing phases and elements may have used any of our builds. Put on one zero, their energies agreed within 0.13 meV per atom in nine of ten, but about one magnetic run in fifty ended in another state."}, "notes": ["A learned potential took the relaxation's first steps, and DFT finished it. No distortion of lower symmetry was looked for, except any that an order of spins or orbitals brings, so the crystal may be unstable against one.", "The hull is built from a list of measured and predicted phases of these elements, in the same method. Most of those were relaxed by a learned potential and then loosely by DFT, which in a few left the potential's cell as it was.", "The cohesive energy is relative to free atoms, and not to free molecules.", "A label such as C1 counts that element's sites, in the structure's order.", "The formation energy is relative to graphite and F₂ molecules.", "Our list of phases has no other structure of this formula, so none was compared.", "In a crystal of molecules, the gap in r²SCAN+rVV10 was typically 35 to 45% narrower than by G₀W₀ in our tests."], "values": {"formation_energy_eV_per_atom": -0.942, "energy_above_hull_meV_per_atom": 330, "cohesive_energy_eV_per_atom": 5.24, "band_gap_eV": 4.66, "gap_is_direct": false, "least_direct_gap_eV": 4.68, "density_g_per_cm3": 2.18, "volume_Å3_per_atom": 11.79, "magnetic_order": "none", "dimensions_of_bonding": 0, "is_polar": false, "nearest_neighbours_Å": {"C–F": 1.32, "C–C": 1.38}, "neighbours": {"C1": "2 F at 1.35 Å (107° apart) and 2 C at 1.50 and 1.58 Å", "C2 and C4": "1 F at 1.32 to 1.33 Å and 2 C at 1.38 to 1.40 Å", "C3": "3 C (1 at 1.38, 1 at 1.40 and 1 at 1.50 Å)", "F1, F2, F3 and F4": "1 C at 1.32 to 1.35 Å"}, "lowest_mixture_of_other_formulas": [{"formula": "CF4", "space_group": "C2/c", "share_of_atoms": 0.625, "formation_energy_eV_per_atom": -2.036, "structure_is_from": "the Materials Project"}, {"formula": "C", "share_of_atoms": 0.375}], "energy_above_that_mixture_meV_per_atom": 330}, "measured": ["Measured at 125 K: a = 8.623 Å and c = 21.730 Å (Boese et al., Acta Crystallographica C, 1999; COD 2008408). The relaxed volume is 6.6% smaller. In the measured cell, the relaxed fractional coordinates put every atom within 0.09 Å of its measured place.", "Measured on CF (phase not stated): density 2.7 g/cm³.", "Measured on CF (fluorographene): optical gap 3.1 eV (fluorinated graphene paper, approximate, optical transmission).", "Measured: volume 12.62 Å³/atom (125 K, diffraction)."], "structure": {"origin_choice": 2, "cell": {"a": 8.367, "c": 21.547}, "sites": [["C", "16f", 0.0244, 0.159, 0.2197], ["C", "16f", 0.0249, 0.1702, 0.3982], ["C", "16f", 0.0255, 0.1706, 0.2892], ["C", "16f", 0.0523, 0.0872, 0.3433], ["F", "16f", 0.0458, 0.0989, 0.4525], ["F", "16f", 0.0882, 0.4383, 0.195], ["F", "16f", 0.1015, 0.4367, 0.6549], ["F", "16f", 0.1237, 0.4133, 0.0595]], "relaxed_in": "r²SCAN+rVV10", "before_relaxation": {"source": "a measured one from the Crystallography Open Database", "space_group": "I4_1/a", "origin_choice": 2, "cell": {"a": 8.623, "c": 21.73}, "sites": [["C", "16f", 0.0237, 0.1618, 0.2218], ["C", "16f", 0.0235, 0.1718, 0.3985], ["C", "16f", 0.0235, 0.1726, 0.2903], ["C", "16f", 0.0487, 0.0919, 0.3441], ["F", "16f", 0.044, 0.1023, 0.4524], ["F", "16f", 0.0836, 0.4324, 0.1963], ["F", "16f", 0.0949, 0.4445, 0.6545], ["F", "16f", 0.1189, 0.4101, 0.0563]]}}, "notes_on_the_results": {"notes": ["Its volume ends 7% smaller than in the measured structure from which it began. The calculation leaves out thermal and zero-point expansion.", "The strongest bonds, judged by their lengths, form separate C₈F₈ groups, and the shortest contact between those is F–F at 2.74 Å.", "The relaxed crystal is itself among the listed phases, and the Materials Project or the COD lists a sample in its space group.", "No moments survive from a start with parallel spins.", "The band gap is indirect, from Γ to a point near k = (0.33, 0.53, 0). The least direct gap lies at Γ. Here k is in the reciprocal axes of the conventional cell."]}, "run_times": {"relaxation_and_ground_state": ["The learned potential PET-MAD, first guess at the structure, which DFT may not use (64 atoms): 25 s on 4 vCPUs (AMD EPYC).", "r²SCAN+rVV10 single point (64 atoms, 16 k-points, spin-polarised): 24 s on 16 vCPUs (Intel Xeon).", "r²SCAN+rVV10 relaxation (64 atoms, 16 k-points, 10 steps): 84 s on 4 vCPUs (Intel Xeon Platinum 8375C).", "r²SCAN+rVV10 relaxation (64 atoms, 75 k-points, 2 steps): 4 s on one H100 GPU.", "r²SCAN+rVV10 single point with band energies (64 atoms, 16 k-points, bands at 37 k-points): 21 s on 16 vCPUs (Intel Xeon 6975P-C).", "r²SCAN+rVV10 single point with band energies (64 atoms, 16 k-points, bands at 13 k-points): 15 s on 4 vCPUs (AMD EPYC 9R45).", "Together these used 20 vCPU-minutes and 4 s of an H100."]}}